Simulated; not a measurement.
{"formula": "Rb4Pa3UO12", "space_group": "Im-3m", "property": "electric field gradients and quadrupole couplings", "method": {"name": "r²SCAN", "program": "dft", "known_error": "In our tests on 74 crystals, none a known magnet or with a U, 83 quadrupole couplings lay typically 10% from the measured ones, but small ones can be far off, and in four salts with nearly degenerate d orbitals Fe's Mössbauer splittings were mostly 1.6 to 3 times too large."}, "notes": ["The gradients are for atoms at rest. Vzz is the tensor's principal value of largest size. A coupling is the size of eQVzz/h, for the isotope's tabulated quadrupole moment Q (Stone, IAEA, INDC(NDS)-0833, 2021). A site's number counts its element's sites in the structure's order.", "Spin–orbit coupling is left out, which can move the gradients at and beside Pa and U. In our tests it moved some heavy elements' by next to nothing, and Bi's in Bi₂Se₃ by over half.", "The gradients are those of the magnetic state, whose order, uneven filling of the orbitals or slight distortion can give a site a gradient or an asymmetry that the structure's symmetry forbids. Where it makes a site's atoms differ, the largest is given. An NQR line leaves out the hyperfine field of that order, which would split it.", "The remaining notes are on the crystal's structure and ground state.", "Few compounds of Pa have been made, so a missing competing phase is likelier than usual.", "A partly filled 5f shell has several states in r²SCAN, and a calculation can end in one that is up to 0.1 eV per atom above the lowest, with another gap and another ranking of the magnetic orders.", "The ground state's moments on uranium are the spins alone, without the orbital moments that spin–orbit coupling brings. The real moments on uranium, and their order, may be quite different, or they may vanish.", "r²SCAN puts the filled 5f levels of uranium too high and the empty ones too low, so the real gap may be much wider than r²SCAN's, as it was by 1.5 to 2 eV in our tests of three dioxides.", "With spin–orbit coupling a gap in r²SCAN is usually too narrow, so it needn't be nearer the real one than the gap without.", "r²SCAN can choose the wrong magnetic order, or give one to a crystal that really has none."], "caution": "The crystal's structure or ground state is in some doubt; see the notes after the results.", "values": {"sites": {"Rb": {"Vzz_1e21_V_per_m2": -0.68, "asymmetry": 0.0, "Vzz_axis": "along ⟨111⟩", "isotope": "87Rb", "quadrupole_coupling_size_MHz": 2.18, "highest_NQR_line_MHz": 1.09}, "Pa": {"Vzz_1e21_V_per_m2": null}, "U": {"Vzz_1e21_V_per_m2": 0.0}, "O1": {"Vzz_1e21_V_per_m2": 0.4, "asymmetry": 0.0, "isotope": "17O", "quadrupole_coupling_size_MHz": 0.249, "highest_NQR_line_MHz": 0.075}, "O2": {"Vzz_1e21_V_per_m2": 1.07, "asymmetry": 0.0, "isotope": "17O", "quadrupole_coupling_size_MHz": 0.66, "highest_NQR_line_MHz": 0.198}}}, "structure": {"cell": {"a": 8.738}, "sites": [["Rb", "8c", 0.25, 0.25, 0.25], ["Pa", "6b", 0, 0.5, 0.5], ["U", "2a", 0, 0, 0], ["O", "12d", 0.25, 0, 0.5], ["O", "12e", 0.2486, 0, 0]], "relaxed_in": "r²SCAN", "starting_structure": "a calculated one from the Alexandria database"}, "ground_state": {"method": "r²SCAN", "program": "dft", "energy_above_hull_meV_per_atom": 1, "magnetic_order": "ferromagnetic", "kind_of_order_is_decided_in_this_method": false}, "notes_on_the_results": {"notes": ["In 10²¹ V/m², Vzz comes out as +3.48 (asymmetry 0.00) at Pa. That isn't given as a value, since the f shell may be partly filled, and this calculation can't be relied on for which of its orbitals are filled.", "Among the atoms of Rb, Vzz lies along 4 different directions.", "The remaining notes are on the crystal's structure and ground state.", "The magnetic order is undecided, since the lowest states are too close to rank with confidence. The spins lie 7.6 Å or more apart and hardly couple, so they would be paramagnetic at all but the lowest temperatures."]}, "run_times": {"this_property": ["r²SCAN single point with electric field gradients (20 atoms, 6×6×6 k-mesh, spin-polarised): 13 s on 16 vCPUs (AMD EPYC)."]}}